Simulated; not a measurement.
{"formula": "Ag2Mg2SeO6", "space_group": "C2/m", "property": "effective masses", "method": {"name": "r²SCAN without spin–orbit coupling or phonons, as the bare bands' conductivity masses, averaged over each edge's carriers at 300 K", "program": "The DFT code and BoltzTraP2 26.3.1"}, "notes": ["A carrier's mass is the harmonic mean over directions.", "The distance to the next band is the least at one k-point, among the states within 0.1 eV of the edge.", "Coordinates of k are in the reciprocal axes of the conventional cell.", "The remaining notes are on the crystal's structure and ground state.", "r²SCAN puts Cu's and Ag's filled d levels too high, so such a compound's gap is typically 0.8 to 1.5 eV too narrow, and can close."], "caution": "Some of these results are doubtful; see the notes after them.", "structure": {"cell": {"a": 5.136, "b": 8.961, "c": 6.12, "beta": 93.85}, "sites": [["Ag", "4g", 0, 0.1594, 0], ["Mg", "4h", 0, 0.3359, 0.5], ["Se", "2c", 0, 0, 0.5], ["O", "4i", 0.3008, 0, 0.6583], ["O", "8j", 0.1342, 0.1503, 0.3348]], "relaxed_in": "r²SCAN", "starting_structure": "a calculated one from the Alexandria database"}, "values": {"electron_mass_mₑ": 0.55, "electron_masses_by_direction_mₑ": {"at 13° from the normal to the ab plane": 0.43, "along b": 0.57, "at 13° from a": 0.73}, "electron_density_of_states_mass_mₑ": 0.55, "effective_density_of_conduction_states_at_300_K_per_cm3": 1e+19, "conduction_bottom_at": "Γ", "distance_to_the_next_conduction_band_eV": 2.72, "hole_mass_mₑ": 2.0, "hole_masses_by_direction_mₑ": {"at 5° from [10−1]": 1.1, "along b": 1.9, "at 15° from [101]": 8.0}, "hole_density_of_states_mass_mₑ": 2.9, "effective_density_of_valence_states_at_300_K_per_cm3": 1.3e+20, "valence_top_at": "zone-boundary point k = (0, 0, 0.5)", "distance_to_the_next_valence_band_eV": 1.03}, "ground_state": {"method": "r²SCAN", "program": "dft", "energy_above_hull_meV_per_atom": 37, "magnetic_order": "none"}, "notes_on_the_results": {"notes": ["The gap of these bands, 1.31 eV, is well under HSE06's with spin–orbit coupling, 2.34, so their edges may be other states than the real ones, or have other shapes."], "on_the_method": {"known_error": "These bands' gap is far from HSE06's, which our tests don't cover, and a light band's mass can then be off by a factor of two or more."}}, "run_times": {"this_property": ["r²SCAN single point with band energies (11 atoms, 72 k-points, bands at 114 k-points): 22 s on 4 vCPUs (AMD EPYC).", "r²SCAN single point with band energies, 4 runs (11 atoms, 72 k-points): from 7 s (bands at 260 k-points) to 12 s (bands at 320 k-points) on 16 vCPUs (AMD EPYC), summing to 37 s.", "BoltzTraP2, band interpolation and Boltzmann transport (11 atoms, 2 bands, 626 irreducible k-points): 8 s on 4 vCPUs (AMD EPYC).", "Together these used 12 vCPU-minutes."]}}